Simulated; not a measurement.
{"formula": "La2MnNiGe4", "space_group": "Amm2", "property": "Bader charges", "method": {"name": "r²SCAN, with Bader's analysis of the density", "program": "our DFT code", "known_error": "In our tests on over 100 crystals, our DFT code's and VASP's mean charges of an element differed by 0.01 e in the median, and by about 0.3 e at most, in perchlorates, where our DFT code's match a calculation with all the electrons."}, "notes": ["Sites are numbered by element in the order of the structure's list, and are given only where an element's atoms differ by 0.05 e or more.", "A Bader charge is not an oxidation state: in a salt it's usually smaller, and in an alloy it also counts how the atoms share the space.", "Our own script averages the atoms' charges, and gives any maximum of the density on a bond between two like atoms of a non-metal or metalloid to those atoms.", "Electrons between the atoms, as in an electride, count as an atom's unless the density has a maximum there.", "The remaining notes are on the crystal's structure and ground state.", "r²SCAN can give a metal moments that are too large, or that the real one lacks, and can choose the wrong order."], "caution": "The crystal's structure or ground state is in some doubt; see the notes after the results.", "structure": {"cell": {"a": 4.297, "b": 4.44, "c": 17.062}, "sites": [["La", "2a", 0, 0, 0], ["La", "2b", 0.5, 0, 0.2137], ["Mn", "2a", 0, 0, 0.7881], ["Ni", "2b", 0.5, 0, 0.4236], ["Ge", "2a", 0, 0, 0.3602], ["Ge", "2a", 0, 0, 0.6441], ["Ge", "2b", 0.5, 0, 0.5611], ["Ge", "2b", 0.5, 0, 0.8634]], "relaxed_in": "r²SCAN", "starting_structure": "a calculated one from the Open Quantum Materials Database"}, "values": {"mean_charges_e": {"La": 1.5, "Mn": 0.31, "Ni": -0.38, "Ge": -0.73}, "charges_of_unlike_sites_e": {"Ge1": -0.57, "Ge2": -1.0, "Ge3": -0.74, "Ge4": -0.63}, "mean_basin_volumes_Å3": {"La": 22.4, "Mn": 14.3, "Ni": 14.5, "Ge": 22.2}}, "ground_state": {"method": "r²SCAN", "program": "our DFT code", "energy_above_hull_meV_per_atom": 50, "magnetic_order": "antiferromagnetic"}, "notes_on_the_results": {"notes": ["The remaining notes are on the crystal's structure and ground state.", "In its magnetic order, a distortion shifts atoms by up to 0.02 Å, which is averaged out in the structure that is given."]}, "run_times": {"this_property": ["Our DFT code, r²SCAN single point with Bader charges (16 atoms, 288 k-points, spin-polarised): 2.0 min on 16 vCPUs (Intel Xeon)."]}}